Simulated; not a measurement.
{"formula": "VMnCo2", "space_group": "Fm-3m", "property": "plasma frequency and Fermi velocity", "method": {"name": "r²SCAN", "program": "The DFT code and BoltzTraP2 26.3.1", "known_error": "In our tests on 28 metals, its plasma frequencies missed the measured ones by 13% in the median and were mostly too high, most of all in the magnets Fe and FeSn, at 1.7 and 2.6 times the measured."}, "notes": ["BoltzTraP2 interpolated the bands from 364 irreducible k-points. The sums over the Fermi surface are at 300 K, without spin–orbit coupling. The plasma frequency is Drude's, unscreened. All electrons are taken to have one mean free path λ, which isn't calculated. Correlations that make electrons heavier are left out.", "These are the figures of the magnetic order that is given, and can change much with that order.", "The remaining notes are on the crystal's structure and ground state.", "r²SCAN can give a metal moments that are too large, or that the real one lacks, and can choose the wrong order."], "structure": {"cell": {"a": 5.748}, "sites": [["V", "4a", 0, 0, 0], ["Mn", "4b", 0.5, 0.5, 0.5], ["Co", "8c", 0.25, 0.25, 0.25]], "relaxed_in": "r²SCAN", "starting_structure": "a calculated one from the Alexandria database"}, "values": {"plasma_frequency_eV": 3.79, "rms_fermi_velocity_1e5_m_per_s": 3.13, "resistivity_times_mean_free_path_1e-16_ohm_m2": 11.9, "spin_polarisation_of_current_percent": 67}, "ground_state": {"method": "r²SCAN", "program": "dft", "energy_above_hull_meV_per_atom": 0, "magnetic_order": "ferromagnetic"}, "notes_on_the_results": {"notes": ["The mean plasma frequency is 3.47 eV for the majority spin and 1.53 eV for the minority spin, which add in squares. In these sums the two spins have 0.59 and 0.08 states per eV and atom, with root-mean-square velocities of 3.06 and 3.66 × 10⁵ m/s. With one relaxation time, the current's spin polarisation is 67%, in favour of the majority spin."]}, "run_times": {"this_property": ["r²SCAN single point with band energies, 5 runs (4 atoms, 16×16×16 k-mesh, spin-polarised): from 14 s (bands at 72 k-points) to 30 s (bands at 320 k-points) on 4 vCPUs (Intel Xeon), summing to 1.8 min.", "BoltzTraP2, band interpolation and Boltzmann transport, 3 runs (4 atoms, 7 bands): from 5 s (72 irreducible k-points) to 7 s (364 irreducible k-points) on 4 vCPUs (AMD EPYC), summing to 18 s.", "Together these used 8.3 vCPU-minutes."]}}